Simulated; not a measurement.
{"formula": "CuAg8Zn2", "space_group": "C2/m", "property": "optical response and colour of a metal", "method": {"name": "r²SCAN", "program": "dft", "known_error": "In our tests on 21 metals, its reflectance near 633 nm missed the measured one by 4 percentage points in the median, but by 19 to 28 in copper, TiN and AuAl₂, and in an earlier test by 38 in VN."}, "notes": ["The spectrum is that of independent particles, without local fields or spin–orbit coupling. The free electrons' damping isn't calculated, but taken as 0.1 eV. The transitions between bands are smeared by 0.1 eV, and their lifetimes, which would smooth peaks and dips, are left out.", "A reflectance is a flat surface's at normal incidence, and the colour is that of its mirror reflection in daylight. They and ε are means over polarisations. The film is free-standing and has that mean ε, and the sunlight is AM1.5G. The sphere is far smaller than the wavelength, and a value for a range is a mean over photon energy.", "r²SCAN puts the filled d bands of Ag too high, so any transitions from them begin too low, in a true metal by some tenths of an eV.", "The lowest plasmon is taken as the first energy at which ε₁ rises through zero with an ε₂ under 2, or under 5 if that zero is sharp."], "structure": {"cell": {"a": 14.297, "b": 4.081, "c": 6.357, "beta": 106.26}, "sites": [["Cu", "2a", 0, 0, 0], ["Ag", "4i", 0.0948, 0, 0.4535], ["Ag", "4i", 0.1794, 0, 0.9179], ["Ag", "4i", 0.3601, 0, 0.8065], ["Ag", "4i", 0.4546, 0, 0.2654], ["Zn", "4i", 0.2755, 0, 0.3596]], "relaxed_in": "r²SCAN", "starting_structure": "a calculated one from the Alexandria database"}, "values": {"unscreened_plasma_energy_of_free_electrons_eV": 8.4, "least_unscreened_plasma_energy_over_polarisations_eV": 8.14, "polarisation_of_plasmon_and_onset": "none, as they are those of the mean ε", "lowest_plasmon_eV": null, "interband_onset_eV": null, "reflectance_percent": {"450 nm": 67, "550 nm": 89, "633 nm": 94, "650 nm": 94}, "permittivity_at_633_nm": {"ε1": -18, "ε2": 2.5}, "interband_ε2": {"0.5 eV": 49, "0.75 eV": 20, "1 eV": 7.6, "1.25 eV": 3.9, "1.5 eV": 2.6, "2 eV": 1.5, "3 eV": 3.9, "5 eV": 3.8}, "plasmonic_quality_−ε1/ε2_at_633_nm": 7.2, "colour_CIELAB": {"L*": 95, "a*": -2, "b*": 16, "C*": 16}, "sunlight_absorbed_by_an_opaque_piece_percent": 12, "daylight_through_a_10_nm_film_percent": 53, "width_of_hyperbolic_range_eV": 0.0, "absorption_of_a_small_sphere_in_water_um2_per_um3": {"400 to 700 nm": 33, "700 to 1350 nm": 0.59}, "mean_interband_ε2_from_800_to_2500_nm": 13}, "ground_state": {"method": "r²SCAN", "program": "dft", "energy_above_hull_meV_per_atom": 58, "magnetic_order": "none"}, "notes_on_the_results": {"notes": ["The free electrons' plasma energy is 8.40 eV (8.6 at 34° from c, 8.5 along b and 8.1 at 51° from a). The mean ε₁ first rises through zero at 7.26 eV, but with an ε₂ of 2.2 that is too damped to count as a plasmon. With such a loss a zero counts only if its width is under a fifth of its energy, and this one's width is more than that energy. The mean ε has no plasmon up to 22 eV.", "Up to 8 eV, the mean ε₂ of the transitions between bands has a local peak of 5.2 at 3.7 eV. It is already over 1 at 0.3 eV, the lowest energy that is looked at, so no onset is given.", "The absorption of a small sphere of it in water has no strong, clear peak between 0.5 and 5 eV, but rises to 107 μm² per μm³ by 5 eV. The sphere's plasmon needs ε₁ near −3.5 and a small ε₂.", "From 7.12 eV to 7.38 eV, ε₁ is negative for one polarisation and positive for another. But to count as hyperbolic it has to be larger in size than ε₂ in both, and no such range is 0.05 eV wide. Within that stretch it comes nearest at 7.26 eV, where ε is −0.07 + 2.1i at 44° from a and 0.08 + 2.2i at 27° from c."]}, "run_times": {"this_property": ["r²SCAN single point with independent-particle optics (11 atoms, 384 k-points, 154 bands, k·p interpolation between the k-points): 3.6 min on 16 vCPUs (Intel Xeon)."]}}